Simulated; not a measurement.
{"formula": "BaIr2Zn2", "space_group": "I4/mmm", "property": "optical response and colour of a metal", "method": {"name": "r²SCAN", "program": "dft", "known_error": "In our tests on 21 metals, its reflectance near 633 nm missed the measured one by 4 percentage points in the median, but by 19 to 28 in copper, TiN and AuAl₂, and in an earlier test by 38 in VN."}, "notes": ["The spectrum is that of independent particles, without local fields or spin–orbit coupling. The free electrons' damping isn't calculated, but taken as 0.1 eV. The transitions between bands are smeared by 0.1 eV, and their lifetimes, which would smooth peaks and dips, are left out.", "A reflectance is a flat surface's at normal incidence, and the colour is that of its mirror reflection in daylight. They and ε are means over polarisations. The film is free-standing and has that mean ε, and the sunlight is AM1.5G. The sphere is far smaller than the wavelength, and a value for a range is a mean over photon energy. The dip is the lowest clear local minimum from 390 to 750 nm, and its place is only rough.", "The lowest plasmon is taken as the first energy at which ε₁ rises through zero with an ε₂ under 2, or under 5 if that zero is sharp. The strongest peak of energy loss can lie far higher. Over 8 eV ε₁ often grazes zero, so the plasmon can be many eV wide, and another zero could have counted. Its energy hasn't been tested against measurement."], "values": {"unscreened_plasma_energy_of_free_electrons_eV": 2.32, "least_unscreened_plasma_energy_over_polarisations_eV": 1.87, "polarisation_of_plasmon_and_onset": "along c", "lowest_plasmon_eV": 11.93, "interband_onset_eV": null, "reflectance_percent": {"450 nm": 53, "550 nm": 57, "633 nm": 60, "650 nm": 59}, "permittivity_at_633_nm": {"ε1": 5.8, "ε2": 31}, "dip_in_reflectance": {"wavelength_nm": 460, "reflectance_percent": 52}, "interband_ε2": {"0.5 eV": 21, "0.75 eV": 19, "1 eV": 22, "1.25 eV": 24, "1.5 eV": 27, "2 eV": 31, "3 eV": 19, "5 eV": 5.7}, "colour_CIELAB": {"L*": 80, "a*": 1, "b*": 4, "C*": 4}, "sunlight_absorbed_by_an_opaque_piece_percent": 45, "daylight_through_a_10_nm_film_percent": 19, "width_of_hyperbolic_range_eV": 0.0, "absorption_of_a_small_sphere_in_water_um2_per_um3": {"400 to 700 nm": 12, "700 to 1350 nm": 2.7}, "mean_interband_ε2_from_800_to_2500_nm": 23}, "structure": {"cell": {"a": 4.43, "c": 10.244}, "sites": [["Ba", "2a", 0, 0, 0], ["Ir", "4e", 0, 0, 0.3815], ["Zn", "4d", 0, 0.5, 0.25]], "relaxed_in": "r²SCAN", "starting_structure": "a calculated one from the Open Quantum Materials Database"}, "ground_state": {"method": "r²SCAN", "program": "dft", "energy_above_hull_meV_per_atom": 98, "magnetic_order": "none"}, "notes_on_the_results": {"notes": ["The free electrons' plasma energy is 2.32 eV (1.9 across c and 3.0 along c). The plasmon is given for light polarised along c, where the crystal conducts best. That polarisation's ε₁ first rises through zero at 0.42 eV, but with an ε₂ of 44 that is too damped to count as a plasmon. The lowest zero that is sharp, or has little loss, is the plasmon at 11.93 eV.", "Up to 8 eV, the mean ε₂ of the transitions between bands has a local peak of 31 at 1.9 eV. For light polarised along c, the ε₂ of the transitions between bands is already over 1 at 0.3 eV, the lowest energy that is looked at, so no onset is given. A clear window, in which it stays under 1 just above the plasmon, is looked for only where the plasmon lies under 5 eV.", "At 633 nm, by axis, ε is 13 + 31i across c and −8.3 + 32i along c. Depending on the polarisation, it reflects 56% across c and 66% along c, a contrast of 9 points by the unrounded values.", "The absorption of a small sphere of it in water has no strong, clear peak between 0.5 and 5 eV, but rises to 91 μm² per μm³ by 5 eV. The sphere's plasmon needs ε₁ near −3.5 and a small ε₂.", "From 1.61 eV to 3.01 eV, ε₁ is negative for one polarisation and positive for another, and that is the widest of several such stretches. But to count as hyperbolic it has to be larger in size than ε₂ in both, and no such range is 0.05 eV wide. Within that stretch it comes nearest at 2.01 eV, where ε is 9.9 + 31i across c and −9.9 + 30i along c."]}, "run_times": {"this_property": ["r²SCAN single point with independent-particle optics (5 atoms, 600 k-points, 80 bands, k·p interpolation between the k-points): 70 s on 4 vCPUs (Intel Xeon)."]}}